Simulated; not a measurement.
{"material": "amorphous Si₄₁B₂₉Ca₁₆Y₁₄ oxide", "nominal_atomic_percent": {"B": 11.05, "Ca": 6.1, "O": 61.9, "Si": 15.62, "Y": 5.33}, "how_its_cells_were_made": "The learned potential PET-MAD-S 1.6 cooled 6 melts of about 98 atoms (starting temperature 3900 to 4500 K) at 110 to 120 K/ps, with its pressure corrected to DFT's, to 45% of their starting temperature, and then to 300 K in a few ps. VASP, in r²SCAN+rVV10 without spin, then relaxed each glass's atoms and volume at 0 K. Springs kept the hot anions from pairing. So fast a quench leaves more disorder than a real glass has, and the composition may really crystallise or unmix.", "cell": "Number 4 of 6. One cell's values scatter about the glass's.", "atoms_in_the_cell": {"B": 10, "Ca": 6, "O": 60, "Si": 15, "Y": 6}, "structure": {"method": "A learned potential's quench, last relaxed in r²SCAN+rVV10 by our DFT code.", "cubic_cell_side_angstrom": 10.722, "positions_angstrom": {"B": [[4.89, 1.54, 1.64], [0.43, 0.77, 5.94], [5.06, 10.38, 5.1], [5.43, 1.81, 3.97], [6.75, 3.66, 0.25], [7.13, 4.41, 2.55], [6.49, 2.69, 8.63], [5.22, 5.19, 1.31], [0.9, 7.34, 1.72], [9.56, 3.11, 4.61]], "Ca": [[5.11, 9.4, 10.65], [7.82, 1.25, 1.19], [7.14, 8.15, 2.95], [0.05, 0.51, 8.6], [4.35, 6.56, 5.58], [3.3, 1.2, 7.82]], "O": [[3.66, 0.34, 9.89], [5.11, 4.88, 6.82], [10.64, 3.39, 0.95], [0.26, 8.62, 1.97], [9.99, 8.32, 6.85], [1.86, 10.68, 1.12], [1.48, 7.42, 8.08], [7.97, 4.41, 3.57], [9.17, 10.01, 4.32], [6.46, 6.27, 4.86], [3.25, 7.2, 3.67], [7.93, 9.65, 1.08], [8.2, 8.09, 5.22], [1.92, 10.04, 8.07], [9.04, 1.95, 3.95], [8.29, 10.39, 9.29], [1.09, 1.64, 6.73], [3.59, 1.89, 1.3], [10.61, 3.8, 4.04], [5.02, 2.86, 8.53], [9.23, 3.37, 5.92], [9.05, 7.91, 10.07], [6.94, 2.66, 10.11], [0.4, 6.43, 0.77], [4.66, 10.71, 6.37], [5.86, 9.75, 8.33], [4.03, 5.87, 1.28], [2.32, 7.63, 1.35], [5.73, 2.52, 5.04], [7.94, 5.95, 7.0], [6.9, 1.47, 8.01], [2.35, 5.26, 4.97], [0.05, 5.66, 6.84], [5.46, 9.04, 5.16], [8.29, 6.56, 1.62], [7.17, 3.8, 8.03], [6.53, 7.31, 10.36], [0.78, 6.52, 3.05], [7.8, 10.05, 6.71], [1.63, 1.98, 10.12], [5.68, 0.63, 1.08], [3.76, 8.35, 7.11], [0.63, 0.8, 4.56], [2.85, 3.45, 7.25], [0.84, 4.53, 9.4], [1.31, 7.59, 5.44], [3.31, 8.16, 9.66], [9.97, 2.56, 9.2], [5.15, 0.43, 4.01], [7.52, 3.66, 1.41], [5.93, 5.11, 2.47], [5.69, 4.56, 0.16], [6.15, 7.65, 7.07], [10.19, 0.42, 2.19], [10.34, 10.11, 10.62], [5.42, 2.33, 2.69], [8.23, 5.44, 9.89], [3.92, 5.29, 8.97], [4.99, 8.26, 1.98], [10.17, 10.7, 6.47]], "Si": [[2.72, 1.03, 0.22], [9.94, 0.61, 3.78], [1.83, 6.6, 4.26], [4.15, 4.1, 7.89], [0.42, 3.15, 10.17], [2.62, 8.64, 8.29], [7.21, 10.66, 8.08], [5.22, 9.1, 6.9], [8.04, 6.8, 0.05], [0.45, 7.23, 6.8], [8.83, 9.43, 10.51], [7.29, 7.04, 6.01], [3.72, 7.33, 2.09], [0.4, 10.08, 1.34], [9.11, 9.42, 5.9]], "Y": [[6.21, 5.89, 8.72], [9.32, 4.49, 8.22], [6.98, 4.09, 5.7], [2.19, 6.22, 10.1], [1.11, 3.83, 6.0], [9.97, 5.0, 2.16]]}}, "density": {"method": "The volume that VASP's r²SCAN+rVV10 gave after the learned potential's quench.", "known_error": "It was 4% from the measured density (root mean square) in 45 oxide glasses and dense films.", "g_per_cm3": 3.05}, "thermal_conductivity": {"method": "Calculated by the harmonic theory of Allen and Feldman, in r²SCAN+rVV10 without spin, by our plane-wave PAW DFT code. That relaxed the cell's atoms again at its volume, to 0.003 eV/Å, and found its force constants by perturbation theory, at 500 eV and Γ. They were interpolated to 4×4×4 wavevectors, with the long-ranged forces of the Born charges. A mode's diffusivity sums its couplings to the others by the heat flux, and we gave that sum's delta function a Gaussian's standard deviation of 1.5 meV, which is four spacings of the lower half of the modes. The modes have Bose–Einstein statistics, and the structure is frozen at every temperature. Anharmonicity, the long free paths of sound waves, any electrons' heat and a film's interfaces are left out.", "known_error": "It usually reads low, and it failed its check on films. For about 55 bulk oxide glasses at room temperature, it gave a median 0.8 of the measured value, and 0.65 to 1.1 for eight in ten. About a quarter of those were measured as diffusivities, which we multiplied by our own heat capacities. For 19 oxide and nitride films the median was 0.8 too, but that range was 0.5 to 1.6, and it predicted the changes between one laboratory's films no better than assuming none. In–Zn and In–Ga–Zn oxides read 0.45 to 0.75, and no oxide of Hf or Zr could be checked. Other temperatures are nearly unchecked, and the cold values can be much lower still, as Si₃N₄'s was at 100 K.", "at_300_k_w_per_m_k": 0.725, "along_x_y_and_z_at_300_k_w_per_m_k": [0.676, 0.767, 0.733], "by_temperature_w_per_m_k": {"100 K": 0.389, "150 K": 0.524, "200 K": 0.615, "250 K": 0.678, "300 K": 0.725, "400 K": 0.789, "500 K": 0.829, "600 K": 0.854}}, "dielectric_response": {"method": "Perturbation theory in r²SCAN+rVV10 by our DFT code, on a shifted 2×2×2 mesh, with the ions' part from the harmonic modes at Γ. One soft mode can dominate that part in a cell.", "known_error": "These weren't themselves checked against measurements. In 356 oxide cells both constants were a median 2% above those of a method in VASP, whose static constant erred by about 25% against measured oxides. That one was 1.6 to 1.8 times too high for five of nine films with much La or Zr, and only 0.4 to 0.6 of the four highest measured constants, those of Nb₂O₅, SrTa₂O₆, LaLuO₃ and a bismuth borate.", "electronic_dielectric_constant": 2.7, "static_dielectric_constant": 8.69, "mean_born_charges_e": {"B": 2.27, "Ca": 2.43, "O": -1.78, "Si": 3.19, "Y": 3.57}}, "run_times": ["r²SCAN+rVV10 relaxation, perturbation theory with a field and Allen–Feldman sums in our DFT code (97 atoms): 440 s on 16 vCPUs (AMD EPYC)."]}